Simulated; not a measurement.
{"material": "amorphous AlLaO₃ on Ga₂AsSb", "family": "amorphous insulators on silicon, germanium and other cubic channels", "design": {"channel": "Ga2AsSb", "host": "La", "guest": "Al", "share": 0.5, "nitrogen": 0}, "what": "one cell of amorphous AlLaO₃", "formula": "Al21La21O63", "method": "Quenched from the melt with the learned potential PET-MAD, which also gave the vibrations, and relaxed with its cell in r²SCAN (our DFT code). The gap with vibrations is from one snapshot, so its difference from the gap at rest is noisy. A gap is at Γ. It passes over one filled level for every 20 anions, and up to as many empty ones that are spread over fewer than ten atoms. The optical permittivity is from r²SCAN in VASP.", "check_against_measurements": {"summary": "This method failed its check, against internal photoemission from one group on 12 channels and photoemission from seven groups on silicon. Between channels, a change in the insulator's conduction edge over the channel's valence edge was 0.68 eV off (root mean square), where 0.5 was allowed and predicting no change gives 0.70. A change of insulator was 0.69 eV off for electrons, against 0.64, and 0.87 for holes, against 0.92. Without silica, both were about twice as far off as predicting no change. Against internal photoemission, the conduction edges of insulators other than silica lay 0.5 eV too low on silicon, on average, and 0.5 eV too high on germanium. Barriers for holes were 0.7 eV too high on average, and Al₂O₃'s and HfO₂'s on silicon 0.9 to 2.3 eV too high. Nine of the alloy channels weren't compared, SiGe among them. The channel's gap, which the barrier for electrons subtracts, is unchecked, as are the density, the permittivity and the bonds.", "properties": {}}, "caveats": ["By our own rule, a cell is partly crystallised if its cations' strongest Bragg peak is over half a perfect crystal's. Glassy ones have 0.15 to 0.4 of it, and some lie between.", "The hybrid's gaps of these glasses can miss those of real films by about 2 eV either way. Silica's is 9.9 eV against a measured 8.9 (Afanas'ev and Stesmans, 2000)."], "quench_ps": 13.8, "partly_crystallised": false, "density_g_cm3": 4.548, "optical_permittivity_zz": 3.309, "gap_ev": {"r2scan": 4.181, "hse06": 5.214, "dielectric_dependent_pbe0": 6.419, "dielectric_dependent_pbe0_with_vibrations": 6.128}, "cations": {"Al": {"anions_around": 4.0, "median_bond_angstrom": 1.769}, "La": {"anions_around": 6.381, "median_bond_angstrom": 2.48}}, "largest_force_left_ev_angstrom": 0.027, "structure_from_learned_potential": {"lattice_angstrom": [[11.769, 0.0, 0.0], [0.0, 11.769, 0.0], [0.0, 0.0, 11.769]], "sites_fractional": [["O", 0.5381, 0.4211, 0.8915], ["Al", 0.0869, 0.7463, 0.3027], ["La", 0.6273, 0.6845, 0.2011], ["La", 0.3375, 0.705, 0.0844], ["Al", 0.2653, 0.1292, 0.8641], ["Al", 0.8787, 0.2157, 0.0464], ["O", 0.0521, 0.9625, 0.1414], ["O", 0.5011, 0.3747, 0.1165], ["O", 0.5181, 0.6124, 0.025], ["O", 0.1519, 0.1579, 0.7669], ["O", 0.5312, 0.0507, 0.005], ["O", 0.0701, 0.6741, 0.434], ["La", 0.025, 0.8442, 0.5568], ["La", 0.6868, 0.7979, 0.6265], ["O", 0.2397, 0.1085, 0.3957], ["La", 0.2307, 0.0854, 0.5903], ["Al", 0.793, 0.8286, 0.3747], ["La", 0.4601, 0.3084, 0.7429], ["Al", 0.9013, 0.6322, 0.7273], ["Al", 0.7861, 0.7827, 0.9444], ["O", 0.0248, 0.9099, 0.7493], ["O", 0.3816, 0.6912, 0.5394], ["O", 0.5756, 0.0739, 0.4266], ["O", 0.5769, 0.957, 0.229], ["O", 0.3311, 0.2801, 0.5831], ["Al", 0.4629, 0.4744, 0.0129], ["La", 0.3278, 0.5666, 0.3689], ["O", 0.044, 0.041, 0.5297], ["O", 0.8391, 0.9112, 0.2571], ["La", 0.6445, 0.5959, 0.8673], ["O", 0.6432, 0.826, 0.4023], ["O", 0.0456, 0.6176, 0.6796], ["La", 0.731, 0.1092, 0.2772], ["O", 0.6824, 0.2518, 0.1597], ["O", 0.8992, 0.1704, 0.1881], ["La", 0.0291, 0.0914, 0.3155], ["O", 0.3136, 0.4872, 0.0135], ["Al", 0.5439, 0.9355, 0.3746], ["La", 0.4063, 0.2279, 0.3829], ["O", 0.7752, 0.1477, 0.9604], ["O", 0.8433, 0.1495, 0.6688], ["O", 0.476, 0.4854, 0.5043], ["O", 0.7119, 0.9598, 0.7381], ["La", 0.6039, 0.2271, 0.9791], ["Al", 0.6016, 0.4092, 0.4822], ["O", 0.3464, 0.2429, 0.9128], ["O", 0.3392, 0.0322, 0.7768], ["O", 0.4553, 0.6424, 0.2462], ["O", 0.1547, 0.1594, 0.1665], ["Al", 0.9189, 0.4265, 0.8929], ["La", 0.5303, 0.9555, 0.8333], ["O", 0.9883, 0.7319, 0.1873], ["O", 0.8622, 0.3671, 0.0188], ["O", 0.32, 0.3728, 0.2918], ["La", 0.1887, 0.5413, 0.8574], ["Al", 0.8306, 0.5857, 0.4658], ["O", 0.8392, 0.6643, 0.594], ["Al", 0.9347, 0.8695, 0.1444], ["La", 0.2636, 0.9524, 0.2712], ["O", 0.834, 0.7345, 0.8105], ["O", 0.9443, 0.4891, 0.4932], ["O", 0.1712, 0.3877, 0.7301], ["Al", 0.6208, 0.3771, 0.212], ["O", 0.2468, 0.7185, 0.9054], ["O", 0.4027, 0.8997, 0.4117], ["O", 0.5015, 0.8909, 0.6299], ["O", 0.8711, 0.8841, 0.0081], ["O", 0.196, 0.4918, 0.5144], ["O", 0.7041, 0.5008, 0.2008], ["O", 0.9953, 0.1482, 0.9762], ["Al", 0.0962, 0.0772, 0.056], ["La", 0.8937, 0.5478, 0.1341], ["Al", 0.0676, 0.5628, 0.5344], ["La", 0.8378, 0.3666, 0.6229], ["O", 0.9547, 0.3211, 0.7985], ["O", 0.3586, 0.4992, 0.6994], ["O", 0.2453, 0.8824, 0.6054], ["O", 0.8357, 0.5054, 0.7868], ["O", 0.6401, 0.7975, 0.9101], ["O", 0.6266, 0.31, 0.5959], ["O", 0.7785, 0.6613, 0.0375], ["O", 0.0132, 0.5251, 0.9523], ["O", 0.0222, 0.2626, 0.5881], ["Al", 0.3822, 0.8397, 0.5521], ["Al", 0.452, 0.5855, 0.6158], ["Al", 0.4753, 0.008, 0.1328], ["La", 0.1981, 0.8825, 0.8166], ["O", 0.0892, 0.8873, 0.3568], ["O", 0.8121, 0.6786, 0.35], ["O", 0.8557, 0.1548, 0.4344], ["O", 0.5715, 0.6323, 0.6904], ["O", 0.5838, 0.3379, 0.352], ["O", 0.2241, 0.7174, 0.2509], ["Al", 0.0747, 0.2771, 0.7281], ["Al", 0.2632, 0.4115, 0.6162], ["O", 0.5682, 0.1527, 0.7769], ["O", 0.7242, 0.4874, 0.4897], ["Al", 0.9401, 0.1406, 0.5564], ["La", 0.2959, 0.2876, 0.1166], ["La", 0.8842, 0.0322, 0.838], ["La", 0.6622, 0.1028, 0.6055], ["O", 0.4015, 0.1216, 0.2028], ["O", 0.3794, 0.8928, 0.1174], ["O", 0.8378, 0.8842, 0.5047], ["O", 0.203, 0.0347, 0.9617]]}, "structure_after_r2scan": {"lattice_angstrom": [[11.986, 0.1, -0.086], [0.1, 11.804, -0.058], [-0.086, -0.058, 11.593]], "sites_fractional": [["O", 0.5398, 0.4216, 0.8891], ["Al", 0.09, 0.746, 0.3006], ["La", 0.6255, 0.6796, 0.2052], ["La", 0.3406, 0.7022, 0.086], ["Al", 0.2722, 0.1358, 0.8644], ["Al", 0.8747, 0.2164, 0.0454], ["O", 0.0517, 0.967, 0.1371], ["O", 0.501, 0.3737, 0.1149], ["O", 0.5165, 0.6111, 0.025], ["O", 0.1601, 0.168, 0.7669], ["O", 0.5301, 0.0495, 0.0053], ["O", 0.0657, 0.6754, 0.4314], ["La", 0.0357, 0.845, 0.5589], ["La", 0.6875, 0.7947, 0.6288], ["O", 0.244, 0.1066, 0.3967], ["La", 0.2299, 0.0854, 0.591], ["Al", 0.7983, 0.8261, 0.3766], ["La", 0.4638, 0.3145, 0.7351], ["Al", 0.897, 0.6307, 0.728], ["Al", 0.7842, 0.7832, 0.9439], ["O", 0.0343, 0.9162, 0.7544], ["O", 0.3794, 0.6876, 0.5366], ["O", 0.574, 0.0731, 0.4303], ["O", 0.5738, 0.9537, 0.2291], ["O", 0.3276, 0.2819, 0.5817], ["Al", 0.4623, 0.4733, 0.0104], ["La", 0.3281, 0.563, 0.3677], ["O", 0.0449, 0.0425, 0.529], ["O", 0.8439, 0.9127, 0.2619], ["La", 0.6444, 0.5938, 0.8687], ["O", 0.6508, 0.8312, 0.4066], ["O", 0.0368, 0.6185, 0.6754], ["La", 0.7292, 0.1049, 0.2762], ["O", 0.6823, 0.2497, 0.1593], ["O", 0.8937, 0.1642, 0.1873], ["La", 0.0272, 0.0957, 0.3147], ["O", 0.3152, 0.4896, 0.0118], ["Al", 0.5452, 0.9345, 0.3771], ["La", 0.407, 0.2255, 0.3847], ["O", 0.7725, 0.1536, 0.9546], ["O", 0.8493, 0.1503, 0.6741], ["O", 0.4789, 0.4814, 0.5072], ["O", 0.7125, 0.962, 0.7347], ["La", 0.5993, 0.225, 0.9778], ["Al", 0.6034, 0.4068, 0.481], ["O", 0.3547, 0.2476, 0.9113], ["O", 0.3404, 0.0325, 0.7794], ["O", 0.4562, 0.6405, 0.2511], ["O", 0.1454, 0.1722, 0.1678], ["Al", 0.9214, 0.4279, 0.8996], ["La", 0.531, 0.9571, 0.8272], ["O", 0.9889, 0.7358, 0.1866], ["O", 0.8663, 0.3684, 0.0249], ["O", 0.3203, 0.3703, 0.2903], ["La", 0.1827, 0.544, 0.8608], ["Al", 0.8257, 0.5795, 0.4605], ["O", 0.8209, 0.6443, 0.5979], ["Al", 0.9362, 0.8739, 0.145], ["La", 0.2651, 0.9517, 0.2725], ["O", 0.8378, 0.7393, 0.8092], ["O", 0.9434, 0.4887, 0.4855], ["O", 0.1666, 0.395, 0.7265], ["Al", 0.6192, 0.3745, 0.2122], ["O", 0.2468, 0.7198, 0.9054], ["O", 0.4069, 0.8973, 0.412], ["O", 0.5008, 0.8797, 0.6329], ["O", 0.8654, 0.8857, 0.0101], ["O", 0.1917, 0.4925, 0.5095], ["O", 0.6999, 0.4976, 0.2008], ["O", 0.9888, 0.1469, 0.9734], ["Al", 0.0942, 0.0851, 0.0556], ["La", 0.8906, 0.5526, 0.1402], ["Al", 0.0633, 0.562, 0.5292], ["La", 0.841, 0.3718, 0.6234], ["O", 0.9604, 0.3277, 0.7997], ["O", 0.3548, 0.5004, 0.6973], ["O", 0.2496, 0.8825, 0.6068], ["O", 0.8361, 0.5071, 0.7952], ["O", 0.6417, 0.7969, 0.9012], ["O", 0.6323, 0.314, 0.5999], ["O", 0.7754, 0.6642, 0.0387], ["O", 0.0144, 0.5252, 0.962], ["O", 0.0191, 0.2634, 0.5865], ["Al", 0.3826, 0.8356, 0.5519], ["Al", 0.4498, 0.584, 0.6174], ["Al", 0.4722, 0.0055, 0.1314], ["La", 0.2038, 0.8897, 0.8251], ["O", 0.0972, 0.8869, 0.3547], ["O", 0.809, 0.6754, 0.3449], ["O", 0.8516, 0.1491, 0.4371], ["O", 0.5684, 0.629, 0.6922], ["O", 0.5796, 0.3326, 0.3514], ["O", 0.2234, 0.7084, 0.2496], ["Al", 0.0762, 0.282, 0.7271], ["Al", 0.2592, 0.414, 0.6147], ["O", 0.5636, 0.1521, 0.771], ["O", 0.7267, 0.4765, 0.4745], ["Al", 0.9404, 0.1402, 0.5588], ["La", 0.2956, 0.2859, 0.1137], ["La", 0.8821, 0.026, 0.8397], ["La", 0.6707, 0.1093, 0.6061], ["O", 0.3988, 0.1201, 0.202], ["O", 0.3773, 0.8926, 0.1134], ["O", 0.8486, 0.8683, 0.5114], ["O", 0.2078, 0.0511, 0.9677]]}, "run_times": ["r²SCAN and HSE06 on the channel's crystal in our DFT code (8 atoms): 91 s on 16 vCPUs (AMD EPYC).", "melt, quench and vibrations of the glass with PET-MAD, 6 runs (105 atoms): 854 to 948 s each on 4 vCPUs (Intel Xeon).", "r²SCAN relaxation of the glass in our DFT code, 6 runs (105 atoms): 147 to 746 s each on 16 vCPUs (AMD EPYC, Intel Xeon).", "levels of the glass in our DFT code, once with HSE06 and twice with dielectric-dependent PBE0, 6 runs (105 atoms): 318 to 396 s each on 16 vCPUs (AMD EPYC, Intel Xeon).", "melt and quench of the insulator on the channel with PET-MAD, 10 runs (245 atoms): 863 to 1,622 s each on 16 vCPUs (AMD EPYC, Intel Xeon).", "r²SCAN relaxation of the stack in our DFT code, 10 runs (245 atoms): 279 to 621 s each on 16 vCPUs (AMD EPYC, Intel Xeon)."]}